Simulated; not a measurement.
{"formula": "IrSn", "space_group": "P6_3/mmc", "property": "shifts of the vibrations at Γ with pressure", "method": {"name": "harmonic modes at Γ, from force constants by perturbation theory in r²SCAN, in cells with 2% less and more volume, with the shape and atoms relaxed", "program": "The DFT code, with our own scripts for the modes and their slopes", "known_error": "In our only test on a metal, Sb, the slope was nearly twice the measured one, while in 14 insulators without moments, half of 62 measured slopes, all under 10 cm⁻¹ per GPa, were met within 0.4."}, "notes": ["A Grüneisen parameter is −d ln ν/d ln V, and a slope is that times the frequency over the bulk modulus, both at zero pressure and 0 K.", "In our tests, two codes' Grüneisen parameters differed by up to 0.15 for lines above 170 cm⁻¹, and mostly by up to 0.4 for those from 90 to 150, and none under 90 was compared. For a line near 90 cm⁻¹ that pressure softens fast, they were −5.9 and −4.4.", "The k-points can move a metal's low modes far: in our tests a denser mesh raised one by half in one metal, and made a large imaginary one real in another.", "The values leave out spin–orbit coupling."], "caution": "Some of these results are doubtful; see the notes after them.", "structure": {"cell": {"a": 3.989, "c": 5.634}, "sites": [["Ir", "2a", 0, 0, 0], ["Sn", "2c", "1/3", "2/3", 0.25]], "relaxed_in": "r²SCAN", "starting_structure": "a measured one from the Crystallography Open Database"}, "values": {"highest_mode_slope_cm-1_per_GPa": 2.7, "highest_mode_gruneisen_parameter": 2.66, "least_gruneisen_parameter_of_modes_from_50_cm-1": 1.9, "modes": [{"frequency_cm-1": 103, "symmetry": "E2u", "allowed_in": "neither Raman nor infrared", "gruneisen_parameter": 3.0, "slope_cm-1_per_GPa": 1.8, "kinetic_energy_and_motion": "Ir 100%"}, {"frequency_cm-1": 138, "symmetry": "A2u", "allowed_in": "infrared", "gruneisen_parameter": 3.0, "slope_cm-1_per_GPa": 2.5, "kinetic_energy_and_motion": "Sn 62%, Ir 38%"}, {"frequency_cm-1": 153, "symmetry": "B2u", "allowed_in": "neither Raman nor infrared", "gruneisen_parameter": 3.0, "slope_cm-1_per_GPa": 2.7, "kinetic_energy_and_motion": "Ir 100%"}, {"frequency_cm-1": 160, "symmetry": "E2g", "allowed_in": "Raman", "gruneisen_parameter": 2.0, "slope_cm-1_per_GPa": 1.9, "kinetic_energy_and_motion": "Sn 100%"}, {"frequency_cm-1": 172, "symmetry": "B1g", "allowed_in": "neither Raman nor infrared", "gruneisen_parameter": 1.9, "slope_cm-1_per_GPa": 1.9, "kinetic_energy_and_motion": "Sn 100%"}, {"frequency_cm-1": 172, "symmetry": "E1u", "allowed_in": "infrared", "gruneisen_parameter": 2.66, "slope_cm-1_per_GPa": 2.7, "kinetic_energy_and_motion": "Sn 62%, Ir 38%"}], "bulk_modulus_GPa": 170, "percent_change_of_axes_for_1_percent_of_volume": {"a": 0.39, "c": 0.21}}, "ground_state": {"method": "r²SCAN", "program": "dft", "energy_above_hull_meV_per_atom": 0, "magnetic_order": "none"}, "notes_on_the_results": {"notes": ["If it's really a metal, free electrons largely hide the infrared lines.", "A separate calculation of its harmonic spectrum, by frozen waves, found no imaginary mode at its own wavevectors."]}, "run_times": {"this_property": ["r²SCAN relaxation in a fixed cell, 5 runs (4 atoms, 3,468 k-points, 1 step): 5 to 10 s each on 16 vCPUs, summing to 39 s.", "r²SCAN DFPT Γ-point phonons with their ground state, 3 runs (4 atoms, 3,468 k-points): 2.4 to 4.5 min each on 16 vCPUs, summing to 10 min.", "Together these used 2.9 vCPU-hours."]}}